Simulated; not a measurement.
{"formula": "Sr2Pt4InBi3", "space_group": "P-4m2", "property": "electric field gradients and quadrupole couplings", "method": {"name": "r²SCAN+rVV10", "program": "dft", "known_error": "These runs use's own PAW data, which differ from the ground state's."}, "notes": ["Spin–orbit coupling is left out, which can move the gradients at and beside Pt, In and Bi. In our tests it moved some heavy elements' by next to nothing, and Bi's in Bi₂Se₃ by over half."], "caution": "Some of these results are doubtful; see the notes after them.", "values": {"sites": {"Sr": {"Vzz_1e21_V_per_m2": -0.66, "asymmetry": 0.78, "isotope": "87Sr", "quadrupole_coupling_size_MHz": 4.84, "highest_NQR_line_MHz": 0.766}, "Pt1": {"Vzz_1e21_V_per_m2": 2.07, "asymmetry": 0.0}, "Pt2": {"Vzz_1e21_V_per_m2": 2.09, "asymmetry": 0.0}, "Pt3": {"Vzz_1e21_V_per_m2": 3.58, "asymmetry": 0.54}, "In": {"Vzz_1e21_V_per_m2": -3.88, "asymmetry": 0.0, "isotope": "115In", "quadrupole_coupling_size_MHz": 72.5, "highest_NQR_line_MHz": 12.1}, "Bi1": {"Vzz_1e21_V_per_m2": -17.5, "asymmetry": 0.0, "Vzz_axis": "along c", "isotope": "209Bi", "quadrupole_coupling_size_MHz": 178, "highest_NQR_line_MHz": 29.7}, "Bi2": {"Vzz_1e21_V_per_m2": 4.31, "asymmetry": 0.47, "Vzz_axis": "along c (towards a neighbouring Pt)", "isotope": "209Bi", "quadrupole_coupling_size_MHz": 43.9, "highest_NQR_line_MHz": 7.19}}}, "structure": {"cell": {"a": 4.773, "c": 10.805}, "sites": [["Sr", "2g", 0, 0.5, 0.2389], ["Pt", "1a", 0, 0, 0], ["Pt", "1b", 0.5, 0.5, 0], ["Pt", "2g", 0, 0.5, 0.6238], ["In", "1c", 0.5, 0.5, 0.5], ["Bi", "1d", 0, 0, 0.5], ["Bi", "2g", 0, 0.5, 0.8735]], "relaxed_in": "r²SCAN+rVV10", "starting_structure": "a calculated one from the Alexandria database"}, "ground_state": {"method": "r²SCAN+rVV10", "program": "dft", "energy_above_hull_meV_per_atom": 68, "magnetic_order": "none"}, "notes_on_the_results": {"notes": ["The gradients are for atoms at rest. Vzz is the tensor's principal value of largest size. A coupling is the size of eQVzz/h, for the isotope's tabulated quadrupole moment Q (Stone, IAEA, INDC(NDS)-0833, 2021, and for Bi arXiv:2503.19488). A site's number counts its element's sites in the structure's order.", "At Bi2, a coarser mesh of k-points changes the gradient by 13%.", "By Löwdin's projections in the DFT code, Bi1's p orbital along the axis of Vzz holds 1.17 electrons, and the two across it 1.03 each on average; Bi2's p orbital along the axis of Vzz holds 1.08 electrons, and the two across it 1.13 each on average. These counts move charge from anions to cations, so they compare only between sites with like neighbours, and to about 0.03 electron. In our tests an imbalance of under 0.2 electron followed the gradient poorly.", "The gradient at Pt1, Pt2 and Pt3 is what is left of large parts that cancel.", "At Sr, Pt1, Pt2, Pt3 and In, a coarser mesh of k-points may change the gradient by up to a quarter, or by 0.04 × 10²¹ V/m² where it is small.", "We haven't compared a gradient at Pt1, Pt2 and Pt3 with measurement, so the known error doesn't cover it."]}, "run_times": {"this_property": ["r²SCAN+rVV10 single point with electric field gradients (10 atoms, 1,620 k-points): 4.3 min on 4 vCPUs (Intel Xeon).", "r²SCAN+rVV10 single point with electric field gradients on a coarser k-mesh as a check (10 atoms, 768 k-points): 1.9 min on 4 vCPUs (Intel Xeon).", "r²SCAN+rVV10 single point (10 atoms, 384 k-points): 57 s on 4 vCPUs (AMD EPYC).", "Together these used 29 vCPU-minutes."]}}